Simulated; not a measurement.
{"formula": "Ga2GeO5", "space_group": "Cmcm", "property": "point defect", "of": {"defect": "F on O's site", "site": ["O", "8f", 0, 0.3112, 0.589]}, "method": {"name": "r²SCAN supercell at one k-point, searched from several starting structures in PBEsol, relaxed in VASP, given its energies by single points in our DFT code, corrected for its size, and set against HSE06's band edges", "program": "VASP 6.6.1 for the supercells' structures, with our DFT code for their energies, our DFT code for the band edges and the permittivity, and pydefect 0.10.1 for the correction", "known_error": "Twenty donors' levels were 0.15 eV from measured ones on average, but the seven deeper than 0.1 eV were 0.4 off and the worst 1.4; formation energies were 0.5 eV off for Schottky and Frenkel pairs, nearly all in halides, and a like calculation of neutral oxygen vacancies was 0.8 eV off. All those tests but the oxygen vacancies' had VASP's energies for the supercells, and not our DFT code's. The cells weren't relaxed again in our DFT code, which would usually change the energies only slightly."}, "notes": ["The remaining notes are on the crystal's structure and ground state.", "The gap in r²SCAN is typically 20 to 30% too narrow, by our tests."], "caution": "Some of these results are doubtful; see the notes after them.", "values": {"host_band_gap_eV": 4.55, "stable_charges": [1, 0], "transition_levels": [{"charges": "+1/0", "above_valence_band_eV": 4.53, "below_conduction_band_eV": 0.02, "kind": "shallow donor"}], "formation_energy_with_fermi_level_at_valence_band_top_eV": {"+1": -2.93, "0": 1.6}, "formation_energy_with_fermi_level_in_mid_gap_eV": -0.66, "growth_for_these_energies": {"favours_the_defect": "most", "chemical_potentials_from_elements_at_0_K_eV": {"F": -3.67, "O": -2.73}, "in_equilibrium_with": ["the phases into which the crystal would decompose, in its place", "elemental Ge", "solid Ga₂O₃ from the Materials Project", "solid GeO₂ from the Materials Project", "solid Ga₂GeO₄F₂ (structure by analogy)"]}}, "structure": {"cell": {"a": 3.65, "b": 9.767, "c": 9.594}, "sites": [["Ga", "8f", 0, 0.133, 0.0678], ["Ge", "4c", 0, 0.8149, 0.25], ["O", "4c", 0, 0.2566, 0.25], ["O", "8f", 0, 0.0549, 0.6157], ["O", "8f", 0, 0.3112, 0.589]], "relaxed_in": "r²SCAN", "starting_structure": "a calculated one from the Alexandria database"}, "ground_state": {"method": "r²SCAN", "program": "our DFT code", "energy_above_hull_meV_per_atom": 56, "magnetic_order": "none"}, "notes_on_the_results": {"notes": ["Charges from +1 to −1 were calculated, in a supercell of 80 atoms whose images lie 9.6 Å apart. There, at one mean-value k-point, away from Γ, VASP relaxed 13 defect structures with PBEsol, and then, with r²SCAN, the best at each charge that the defect held. A relaxation stops, often at its first step in the second functional, once it is predicted to gain under 4 meV more in the first or 8 meV in the second, and that gain is counted. One that runs out of steps may have up to 50 meV left. The size correction (after Kumagai and Oba) uses a static permittivity of 10 to 36 by axis. Of three sites it is on the one that is lowest at a charge of +1, by 0.06 and 0.31 eV in PBEsol. Its other charges were started only there, and on another site its levels may differ.", "Aligned by the mean electrostatic potential, HSE06's valence-band top lies 0.78 eV below r²SCAN's, and its conduction-band bottom 0.33 eV above r²SCAN's, whose gap is 3.44 eV with the supercell's settings. Unless it is said below, a deep level stays put while those edges move, so its depth changes by that edge's shift.", "The formation energies and levels are from single points in our DFT code with r²SCAN, at the same k-point, on the structures that VASP relaxed: the perfect cell's and the defect's at charges of +1 and −1. The elements' energies are our DFT code's too, as the chemical potentials are. The structures, the spins, the orbitals that decide which states count and the band masses are VASP's. So are r²SCAN's own gap and band edges above.", "The level (+1/0) is shallow: no deeper state of its electron was found by a search that began in PBEsol, and a hydrogen-like model with a calculated band mass of 0.28 free-electron masses binds it by roughly 0.016 eV.", "At a charge of +1, it has 3 Ga at 1.96 to 2.48 Å, where O had 3 Ga at 1.92 to 2.30 Å and 1 Ge at 1.98 Å (of which 1 Ge is now 2.47 Å away), and lies 0.4 Å off the site.", "These energies put the crystal 56 meV per atom above its competing phases of other formulas, so it is taken as level with them, which narrows the chemical potentials' range or fixes them.", "At a charge of −1 the extra electrons spread widely from each of the search's usual starting structures that settled in PBEsol, whose conduction band lies too low. So four distorted starting structures were relaxed again at a k-point where that band lies 1.17 eV higher. The lowest structure that kept those electrons localised was relaxed in r²SCAN at the usual k-point, and kept them there too.", "With the Fermi level at the valence-band top, the formation energy is 6.63 eV at a charge of −1. By these runs that charge is never stable, and in a larger cell the defect may not keep it.", "F₂ and O₂ are taken as no richer than at 1000 K and 1 bar, and all else is at 0 K. With the Fermi level less than 2.93 eV above the valence-band top its energy is below zero, so it would form until it had pushed the Fermi level back. No growth is in equilibrium with so unstable a crystal. Its own atoms' chemical potentials are on average 0.06 eV higher than those that are used, and one element's may be many times that, which would shift the formation energies, but not the levels.", "Only the nearest neighbours are listed, so longer bonds may be left out. HSE06 often makes so wide a gap too narrow, by a few tenths of an eV or, in the widest, by over 2 eV, so levels may lie further from one edge or both than is given, and one just inside the true gap may be missed. The edges' error also passes into the formation energies of charged states, and of those with a shallow or localised carrier."]}, "run_times": {"this_property": ["Our DFT code, r²SCAN single point (16 atoms, 81 k-points): 7 s on 4 vCPUs (AMD EPYC).", "Our DFT code, HSE06 single point with band energies (16 atoms, 30 k-points, bands at 3 k-points): 43 s on 16 vCPUs (AMD EPYC).", "Our DFT code, r²SCAN single point with band energies (16 atoms, 108 k-points, bands at 4 k-points): 9 s on 4 vCPUs (AMD EPYC).", "Our DFT code, r²SCAN DFPT Γ-point phonons, permittivity and Born charges with their ground state (16 atoms, 81 k-points, further k-points of its own for the field's response): 37 s on 16 vCPUs (AMD EPYC).", "pydefect, finite-size charge corrections, 16 runs: 3 to 4 s each on 4 vCPUs (AMD EPYC), summing to 52 s.", "Our DFT code, r²SCAN single point, 3 runs (80 atoms, 1 k-point): from 28 s to 51 s (charged cell) on 4 vCPUs (Intel Xeon), summing to 2.1 min.", "Its runs, timed or not, include those on the perfect crystal, and any on an element, but not those behind its hull of competing phases."]}}